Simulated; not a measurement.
{"formula": "Sc4Pd2Cu3", "space_group": "C2/m", "property": "plasma frequency and Fermi velocity", "method": {"name": "r²SCAN", "program": "The DFT code and BoltzTraP2 26.3.1", "known_error": "In our tests on 28 metals, its plasma frequencies missed the measured ones by 13% in the median and were mostly too high, most of all in the magnets Fe and FeSn, at 1.7 and 2.6 times the measured."}, "notes": ["BoltzTraP2 interpolated the bands from 8141 irreducible k-points. The sums over the Fermi surface are at 300 K, without spin–orbit coupling. The plasma frequency is Drude's, unscreened. All electrons are taken to have one mean free path λ, which isn't calculated. Correlations that make electrons heavier are left out."], "structure": {"cell": {"a": 8.505, "b": 4.344, "c": 8.306, "beta": 99.61}, "sites": [["Sc", "4i", 0.0542, 0, 0.3366], ["Sc", "4i", 0.348, 0, 0.1087], ["Pd", "4i", 0.2773, 0, 0.7561], ["Cu", "2a", 0, 0, 0], ["Cu", "4i", 0.3576, 0, 0.4535]], "relaxed_in": "r²SCAN", "starting_structure": "a calculated one from the Alexandria database"}, "values": {"plasma_frequency_eV": 3.77, "rms_fermi_velocity_1e5_m_per_s": 4.11, "resistivity_times_mean_free_path_1e-16_ohm_m2": 15.5, "lowest_plasma_frequency_eV": 3.58, "highest_plasma_frequency_eV": 4.03, "resistivity_times_mean_free_path_along_best_axis_1e-16_ohm_m2": 14.3, "resistivity_times_mean_free_path_along_worst_axis_1e-16_ohm_m2": 16.2}, "ground_state": {"method": "r²SCAN", "program": "dft", "energy_above_hull_meV_per_atom": 86, "magnetic_order": "none"}, "notes_on_the_results": {"notes": ["The plasma frequency is 4.03 eV at 11° from c, 3.69 along b and 3.58 at 11° from the normal to the bc plane, with a root mean square of 3.77. On their own k-mesh, these sums have 0.54 states per eV and atom at the Fermi level.", "The resistivity times λ is 14.3 × 10⁻¹⁶ Ω m² at 10° from c, 16.0 at 10° from the normal to the bc plane and 16.2 along b, with a harmonic mean of 15.5."]}, "run_times": {"this_property": ["r²SCAN single point with band energies, 17 runs (9 atoms, 300 k-points): from 11 s (bands at 320 k-points) to 32 s (bands at 1,163 k-points) on 16 vCPUs, summing to 5.8 min.", "BoltzTraP2, band interpolation and Boltzmann transport, 4 runs (9 atoms, 5 bands): from 3 s (163 irreducible k-points) to 38 s (2,896 irreducible k-points) on 4 vCPUs, summing to 52 s.", "BoltzTraP2, band interpolation and Boltzmann transport (9 atoms, 5 bands, 8,141 irreducible k-points): 2.8 min on 32 vCPUs (AMD EPYC).", "Together these used 3.1 vCPU-hours."]}}